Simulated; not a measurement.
{"formula": "MgPd7Cu4", "space_group": "P-1", "property": "barrier to an atom's migration", "of": {"atom": "Pd", "mechanism": "vacancy", "path": "the easiest that leads in all three directions"}, "method": {"name": "r²SCAN in a supercell, on paths from nudged elastic bands in the learned potential PET-MAD", "program": "The DFT code, with UPET 0.3.1 and ASE 3.30 for the paths", "known_error": "For vacancies in eight pure metals in our tests, plain r²SCAN missed measured barriers by 0.12 eV on average."}, "notes": ["The barrier is the least energy, above the lowest form of one isolated vacancy, at which the hops that were found join into one network in three directions. The energy to make the vacancy, its binding to other defects, and zero-point motion are left out.", "The supercell has 72 atoms and repeats every 10.2 Å, with the crystal's lattice held. The vacancy is neutral, since the crystal is a metal.", "The potential's own figures, the neighbours at the saddle and the size corrections come from structures that the learned potential PET-MAD relaxed and DFT didn't. The potential was trained on r²SCAN.", "Each energy has its own size correction, for the strain between the defect and its periodic copies, which the potential finds in a cell of 288 atoms.", "The limiting hop is that of DFT's path, and needn't be the one that sets the potential's own barrier.", "An element's sites are numbered in the order in which the structure lists them.", "The search follows a limited number of forms and hops, and can miss a lower path.", "Fixed settings of the search for hops, unless a run says otherwise: BFGS relaxes the defect's forms to 0.015 eV/Å or for 150 steps, whichever comes first. Each hop is first relaxed halfway along, in up to 5 of the roomiest ways past the atoms in between. Only hops that may bear on a barrier, and a few more, get a band, by one of those ways. Another way gets one only if its middle lies below that band's top, so a lower way can be missed. A band starts with 5 to 9 images between its ends, and has springs of 1 eV/Å² and the improved tangent. FIRE moves it to 0.3 eV/Å or for 25 steps, and then, with its top image climbing and looser limits for the others, to 0.04 eV/Å or for 80 steps. A band that passes a resting place is split there. A top image that hasn't settled is then moved on its own, by BFGS. A hop is given up if its ends relax to other places, if over 0.12 eV/Å is left on its top image, or if an atom jumps over 2.2 Å between images. In a larger cell BFGS relaxes each form and saddle to 0.01 eV/Å or for 110 steps, with a saddle kept from moving along its unstable mode, or along its band if none is found. It counts as lost there if its fastest atom's distance to one of its 4 nearest neighbours changes by over 0.3 Å. Any band still running 120 minutes into the search is stopped, and so is any relaxation at 180 minutes.", "Fixed settings of the denser bands in PET-MAD: up to 12 hops that still have no saddle, and may decide the easiest path or the barrier that was asked for, get such bands from two starts, and keep the lower. Those have 7 to 35 images between their ends, whatever number the run has set, and springs of 5 eV/Å². FIRE moves them whole for up to 250 steps, and only then do their top images climb, by BFGS. They are given up 220 minutes into the search, and in this potential the search's other two limits on time are 180 minutes longer than usual.", "Fixed settings of DFT's correction of a hop: it takes up to 10 quasi-Newton steps, which start from the potential's force constants and move no atom over 0.2 Å. They end once the next is predicted to change the energy by under 0.02 eV, or 0.06 after the last that is allowed, and that change is added. A saddle whose first forces reach 0.15 eV/Å (rms) is also tested by a step off it, if any step is left."], "structure": {"cell": {"a": 4.722, "b": 5.367, "c": 7.143, "alpha": 76.92, "beta": 72.07, "gamma": 88.86}, "sites": [["Mg", "1a", 0, 0, 0], ["Pd", "1c", 0, 0.5, 0], ["Pd", "2i", 0.1694, 0.9182, 0.3397], ["Pd", "2i", 0.3242, 0.3333, 0.6609], ["Pd", "2i", 0.4941, 0.7488, 0.9969], ["Cu", "2i", 0.1674, 0.4176, 0.3315], ["Cu", "2i", 0.3417, 0.8286, 0.6612]], "relaxed_in": "r²SCAN", "starting_structure": "a calculated one from the Alexandria database"}, "values": {"barrier_in_all_three_directions_eV": 0.85, "hops_calculated_in_DFT": [{"between": "Pd3 and Pd3", "length_Å": 2.67, "direction": "along [1 1 −1]", "saddle_above_the_lowest_form_eV": 0.65}, {"between": "Pd3 and Pd2", "length_Å": 2.72, "direction": "along [2 −1 0]", "saddle_above_the_lowest_form_eV": 0.76}, {"between": "Pd2 and Pd2", "length_Å": 2.68, "direction": "along [−2 1 2]", "saddle_above_the_lowest_form_eV": 0.79}, {"between": "Pd1 and Pd3", "length_Å": 2.77, "direction": "along [−2 1 2]", "saddle_above_the_lowest_form_eV": 0.81}, {"between": "Pd4 and Pd2", "length_Å": 2.7, "direction": "along [1 1 −1]", "saddle_above_the_lowest_form_eV": 0.82}, {"between": "Pd4 and Pd4", "length_Å": 2.66, "direction": "along b", "saddle_above_the_lowest_form_eV": 0.85}, {"between": "Pd3 and Pd2", "length_Å": 2.72, "direction": "along [210]", "saddle_above_the_lowest_form_eV": 0.91}, {"between": "Pd4 and Pd3", "length_Å": 2.77, "saddle_above_the_lowest_form_eV": 0.95}, {"between": "Pd1 and Pd4", "length_Å": 2.72, "direction": "along [2 −1 0]", "saddle_above_the_lowest_form_eV": 1.07}], "energy_above_the_lowest_form_eV": {"Pd1": 0.0, "Pd4": 0.11}, "neighbours_of_the_moving_atom": {"at_the_limiting_saddle": "4 Cu at 2.50 to 2.88 Å and 2 Pd at 2.52 Å", "nearest_other_atom_there": "Pd at 2.98 Å", "nearest_Cu_there_had_they_not_moved": "2.35 to 2.94 Å", "nearest_Cu_when_it_is_on_its_lattice_site": "3 at 2.65 to 2.73 Å"}, "size_correction_in_the_barrier_eV": -0.06, "by_the_learned_potential_alone": {"barrier_in_all_three_directions_eV": 0.94, "energies_along_the_limiting_hop_without_size_correction_eV": [0.14, 0.33, 0.7, 0.86, 0.69, 0.33, 0.15], "limiting_hop_bows_by_Å": 0.0}}, "ground_state": {"method": "r²SCAN", "program": "dft", "energy_above_hull_meV_per_atom": 39, "magnetic_order": "none"}, "notes_on_the_results": {"notes": ["As the potential relaxes it, without DFT, the vacancy is lowest at Pd1. It is 0.13 eV higher at Pd4, 0.18 eV higher at Pd3 and 0.33 eV higher at Pd2.", "For the lowest vacancy, the limiting saddle, the other form and 6 of the other saddles, DFT's energy is that of a structure which the potential relaxed and DFT didn't, since DFT's forces on it were already small. Only hops between Pd's own sites were tried, though in an alloy a path through another element's may be lower.", "On the potential's vacancy and saddle, r²SCAN found forces of 0.04 eV/Å (rms), for which the change from relaxing, under 0.02 eV, was only estimated.", "Of 19 candidate hops, the potential has a finished band for 12. With no correction for the cell's size, it has the limiting hop's top at 0.86 eV. The lowest hops that this calculation left to the potential are one from Pd1 to Pd4, of 2.70 Å along [210], with its top at 1.05 eV; one from Pd4 to Pd4, of 2.71 Å along b, at 1.17 eV; one from Pd4 to Pd2, of 2.80 Å along [−2 1 2], at 1.36 eV. Those with no finished band include one from Pd1 to Pd2, of 3.73 Å, whose roughly relaxed middle lies at 2.78 eV.", "The easiest path, which crosses the crystal along [1 −1 0], takes 0.79 eV, by a calculation that rests partly on structures which only the potential relaxed.", "In the supercell the potential has 0.86 eV for the saddle that limits its own easiest path, and on the same structures, with no atom moved, a second potential, PET-OMat, has 0.83 eV."]}, "run_times": {"this_property": ["The learned potential PET-MAD, relaxations and nudged elastic bands for a vacancy's hops, then single points of the smaller cell in PET-OMat (71 atoms, at least 12 paths, minima and saddles relaxed again with 287 atoms): 8.2 min on 16 vCPUs (AMD EPYC).", "The learned potential PET-MAD, finite-difference Hessian to precondition DFT's steps, 11 runs (71 atoms): 50 to 81 s each on 4 vCPUs (AMD EPYC), summing to 12 min.", "r²SCAN single point, 13 runs (71 atoms, 4×4×4 k-mesh): 84 s to 5.0 min each on 16 vCPUs, summing to 41 min.", "Together these used 14 vCPU-hours."]}}